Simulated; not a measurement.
{"formula": "TlNb3VCl11", "space_group": "Pnma", "property": "electric field gradients and quadrupole couplings", "method": {"name": "r²SCAN+U (U = 1 eV on V)", "program": "dft", "known_error": "In our tests on 74 crystals, none a known magnet or with a U, 83 quadrupole couplings lay typically 10% from the measured ones, but small ones can be far off, and in four salts with nearly degenerate d orbitals Fe's Mössbauer splittings were mostly 1.6 to 3 times too large."}, "notes": ["The gradients are for atoms at rest. Vzz is the tensor's principal value of largest size. A coupling is the size of eQVzz/h, for the isotope's tabulated quadrupole moment Q (Stone, IAEA, INDC(NDS)-0833, 2021). A site's number counts its element's sites in the structure's order.", "Spin–orbit coupling is left out, which can move the gradients at and beside Tl. In our tests it moved some heavy elements' by next to nothing, and Bi's in Bi₂Se₃ by over half.", "We haven't compared a gradient at Tl with measurement, so the known error doesn't cover it.", "The gradients are those of the magnetic state, whose order, uneven filling of the orbitals or slight distortion can give a site a gradient or an asymmetry that the structure's symmetry forbids. Where it makes a site's atoms differ, the largest is given. An NQR line leaves out the hyperfine field of that order, which would split it.", "The remaining notes are on the crystal's structure and ground state.", "In our tests on five chlorides and bromides, the gap in r²SCAN with a U was up to 1.5 eV too narrow.", "r²SCAN+U can choose the wrong magnetic order, or give one to a crystal that really has none."], "caution": "Some of these results are doubtful; see the notes after them.", "values": {"sites": {"Tl": {"Vzz_1e21_V_per_m2": 2.82, "asymmetry": 0.4}, "Nb1": {"Vzz_1e21_V_per_m2": -3.7, "asymmetry": 0.49, "isotope": "93Nb", "quadrupole_coupling_size_MHz": 28.6, "highest_NQR_line_MHz": 4.68}, "Nb2": {"Vzz_1e21_V_per_m2": 2.95, "asymmetry": 0.79, "isotope": "93Nb", "quadrupole_coupling_size_MHz": 22.8, "highest_NQR_line_MHz": 3.61}, "V": {"Vzz_1e21_V_per_m2": 0.57, "asymmetry": 0.32, "isotope": "51V", "quadrupole_coupling_size_MHz": 0.718, "highest_NQR_line_MHz": 0.152}, "Cl1": {"Vzz_1e21_V_per_m2": 2.77, "asymmetry": 0.5, "Vzz_axis": "at 40° to its shortest bond (to Nb)", "isotope": "35Cl", "quadrupole_coupling_size_MHz": 5.48, "highest_NQR_line_MHz": 2.85}, "Cl2": {"Vzz_1e21_V_per_m2": -4.22, "asymmetry": 0.99, "isotope": "35Cl", "quadrupole_coupling_size_MHz": 8.34, "highest_NQR_line_MHz": 4.8}, "Cl3": {"Vzz_1e21_V_per_m2": -8.74, "asymmetry": 0.92, "Vzz_axis": "at 88° to its shortest bond (to Nb)", "isotope": "35Cl", "quadrupole_coupling_size_MHz": 17.3, "highest_NQR_line_MHz": 9.77}, "Cl4": {"Vzz_1e21_V_per_m2": -9.92, "asymmetry": 0.27, "Vzz_axis": "at 89° to its shortest bond (to Nb)", "isotope": "35Cl", "quadrupole_coupling_size_MHz": 19.6, "highest_NQR_line_MHz": 9.92}, "Cl5": {"Vzz_1e21_V_per_m2": -5.88, "asymmetry": 0.76, "Vzz_axis": "along b", "isotope": "35Cl", "quadrupole_coupling_size_MHz": 11.6, "highest_NQR_line_MHz": 6.34}, "Cl6": {"Vzz_1e21_V_per_m2": -8.39, "asymmetry": 0.37, "Vzz_axis": "at 89° to its shortest bond (to Nb)", "isotope": "35Cl", "quadrupole_coupling_size_MHz": 16.6, "highest_NQR_line_MHz": 8.47}, "Cl7": {"Vzz_1e21_V_per_m2": 7.52, "asymmetry": 0.91, "Vzz_axis": "at 66° to its shortest bond (to V)", "isotope": "35Cl", "quadrupole_coupling_size_MHz": 14.9, "highest_NQR_line_MHz": 8.4}, "Cl8": {"Vzz_1e21_V_per_m2": -6.39, "asymmetry": 0.68, "Vzz_axis": "at 87° to its shortest bond (to V)", "isotope": "35Cl", "quadrupole_coupling_size_MHz": 12.6, "highest_NQR_line_MHz": 6.79}}}, "structure": {"cell": {"a": 13.106, "b": 6.837, "c": 17.249}, "sites": [["Tl", "4c", 0.0432, 0.25, 0.2311], ["Nb", "4c", 0.311, 0.25, 0.8512], ["Nb", "8d", 0.2471, 0.5446, 0.4843], ["V", "4c", 0.3192, 0.25, 0.6608], ["Cl", "4c", 0.1392, 0.25, 0.9072], ["Cl", "4c", 0.173, 0.25, 0.5681], ["Cl", "4c", 0.3245, 0.25, 0.4136], ["Cl", "4c", 0.3429, 0.25, 0.0778], ["Cl", "4c", 0.4632, 0.25, 0.7527], ["Cl", "8d", 0.0855, 0.5023, 0.4154], ["Cl", "8d", 0.105, 0.0053, 0.0769], ["Cl", "8d", 0.2438, 0.0079, 0.7523]], "relaxed_in": "r²SCAN+U (U = 1 eV on V)", "starting_structure": "a measured one from the Crystallography Open Database"}, "ground_state": {"method": "r²SCAN+U", "program": "dft", "energy_above_hull_meV_per_atom": 0, "magnetic_order": "antiferromagnetic"}, "notes_on_the_results": {"notes": ["By Löwdin's projections, Cl3's p orbital along the axis of Vzz holds 1.89 electrons, and the two across it 1.76 each on average; Cl4's p orbital along the axis of Vzz holds 1.87 electrons, and the two across it 1.71 each on average; Cl6's p orbital along the axis of Vzz holds 1.86 electrons, and the two across it 1.71 each on average. These counts move charge from anions to cations, so they compare only between sites with like neighbours, and to about 0.03 electron. In our tests an imbalance of under 0.2 electron followed the gradient poorly.", "Where the asymmetry is near 1, Vzz's sign and axis say little."]}, "run_times": {"this_property": ["r²SCAN+U single point with electric field gradients (128 atoms, 3×3×3 k-mesh, spin-polarised): 14 min on 32 vCPUs (Intel Xeon).", "r²SCAN+U single point (128 atoms, 3×3×3 k-mesh, spin-polarised): 17 min on 32 vCPUs (Intel Xeon).", "Together these used 16 vCPU-hours."]}}